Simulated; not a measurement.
{"property": "core-level binding energies and their shifts (XPS)", "surface": "amorphous HfO₂ with 6.7 OH per nm²", "species": "NF3 (nitrogen trifluoride), adsorbed whole. Its N is bonded to 1 Hf of the surface.", "structure_from": "r²SCAN+rVV10 in our DFT code relaxed it, after a search with a learned potential. It's the lowest structure found in which the adsorbate stays whole, and its reactions, which may lead lower, weren't searched for. In that functional it lies at -0.50 eV from the clean slab and the free adsorbate.", "series": ["Core levels after adsorption of fluorinating gases on amorphous HfO₂ with 6.7 OH per nm², changing the gas", "Core levels after adsorption of the compounds MF3 on amorphous HfO₂ with 6.7 OH per nm², changing the central atom M", "Core levels after adsorption of NF3 on hydroxylated amorphous oxides, changing the oxide", "Core levels after adsorption of NF3 on hydroxylated HfO₂, changing its form and face"], "slab": "The slab was cut from a glass that the learned potential PET-MAD-S 1.6 quenched from the melt, and that r²SCAN+rVV10 relaxed to zero stress. Its lower part is held, and carries three split water molecules. That potential placed the water, and annealed the slab, and r²SCAN+rVV10 then chose among several forms. Here its cell has 63 O, 28 Hf, 14 H, N and 3 F in all, on 1.19 nm², which makes 0.84 of the added species per nm². This is one patch of 1.2 nm² of one glass, whose sites differ from each other and from other patches'.", "definition": "A binding energy is the energy that takes one electron out of that atom's core shell, with the other electrons relaxed and the nuclei held, as in the main line of an X-ray photoelectron spectrum (XPS). It counts from the clean face's vacuum level, with the substrate's own lines held where they are on the clean face, as spectra are aligned in practice. A measured spectrum counts from the sample's Fermi level, and so lies several eV lower, so it's the distances between the lines here, the substrate's included, that compare with one. A shift is this line less the other, so that a positive one is a higher binding energy. Its initial-state part is the change in the depth of the shell's Kohn–Sham level without a hole, and its final-state part is the rest, which is negative where the hole is better screened. Satellites, multiplets and vibrations are left out.", "method": "Plane-wave PAW DFT in VASP 6.6.1, in r²SCAN, HSE06 and PBEsol, all on that one structure, with a cutoff of 450 eV, real-space projectors, Gaussian smearing of 0.05 eV, the Γ point, and the Coulomb kernel cut off across the vacuum. The PAW files are O, Hf_sv_GW, H, N_GW and F. Each energy is the difference of two self-consistent total energies, with and without the hole (ΔSCF). The hole is spherical and has no spin, and the rest of the core is frozen. The runs have no spin. The electron leaves the slab. Our own classical correction turns the thin slab, with a hole in every cell, into a thick solid with one hole. It treats the hole as a charge in a layered dielectric (after Komsa and Pasquarello, Phys. Rev. Lett. 110, 095505, 2013), whose permittivity is the slab's own answer to a field in r²SCAN. With a hole the bands' fillings are held, with few or no empty bands, so VASP's warnings of too few bands and of their order are expected. The energy is minimised until a step gains under 3 meV, or for at most 16 steps (twice, if those still gain over 30), in PBEsol from the ground state's orbitals, and then in each other functional from the last one's. That aims at the state which grows out of the ground state, though where the hole pulls an empty level down, electrons can drift into it. Charges are Bader's, from critic2, and count the hole's own. They're only a rough guide to a shift, since a hole makes its atom's basin swell, and the border between two atoms of one element moves easily. So a species' gain of Bader electrons overstates what the hole draws from the slab, most of all where its atom is bonded to the surface. A bond here is a distance within about 0.4 Å of the sum of two covalent radii.", "scale": "The calculation gives only differences, so each functional is made to match one measured line of each element, which no shift depends on: N 1s at 405.52 eV in NH3 gas (as given by Jana and Herbert, 2023); F 1s at 694.31 eV in HF gas (as given by Beach, 1985); Hf 4f7/2 at 14.2 eV from the Fermi level in hafnium (as given by the X-Ray Data Booklet), with HSE06 made to match r²SCAN on HfCl4 gas instead; O 1s at 539.9 eV in H2O gas (as given by Ozaki et al., 2016). ", "known_errors": "Our lab check was on OH, water and small molecules on oxides, half of them on TiO₂. r²SCAN missed 14 measured shifts between two lines of one element in one sample by 0.30 eV on average, or 11% of their mean size (HSE06 by 0.31 eV and PBEsol by 0.29 eV), and by 1.1 at most, and had the right sign in 14 of the 14 of 0.2 eV or more. It missed 4 distances between lines of unlike elements by 0.34 eV on average, or 0.16% (HSE06 by 0.26 eV and PBEsol by 0.53 eV), and by 0.5 at most. That met our own marks. It had no case like this one, with such a species on this sort of substrate, so these values' errors may be larger. A transition metal's own line in a compound is less sure: r²SCAN missed 6 measured shifts of Ti, Cr, Fe and Co between gases by 0.45 eV on average, or 18% (HSE06 by 0.30 eV). The scale of Hf is set in a metallic crystal, and carries over to other materials less well. On such scales r²SCAN's binding energies of gases were off from measurements by -0.1 to +0.1 eV for Sn, -1.2 to -0.3 eV for Ti, -1.1 to -0.3 eV for Cr, +0.3 to +0.4 eV for Fe and +0.2 to +0.9 eV for Co (at most 0.3%), and no other element was tested. A distance between such a line and another element's has that error too, and shifts between like compounds should be surer. On the molecules by which we chose the PAW files, r²SCAN's shifts differed on average from those of all-electron PySCF, whose whole core relaxes, by 0.04 eV for N (1%; 8 molecules; 0.02 eV in the final-state part alone), 0.03 eV for F (3%; 8 molecules; 0.01 eV in the final-state part alone), 0.04 eV for Hf (2%; 3 molecules; 0.25 eV in the final-state part alone) and 0.03 eV for O (2%; 8 molecules; 0.05 eV in the final-state part alone). In tests on a few insulators and semiconductors, a line moved by 0.03 eV on average and 0.16 at most with the holes twice as far apart, at the same coverage (21 holes, in PBEsol); by 0.03 eV on average and 0.10 at most with a thicker slab (9 holes, in PBEsol); by 0.01 eV on average and 0.08 at most with a finer k-mesh (15 holes, in PBEsol); by 0.03 eV on average and 0.13 at most with a cutoff of 600 eV and exact projectors (9 holes, in r²SCAN). Between our thin slabs of one compound, the distance of the substrate's own lines from each other varies by up to about 0.4 eV (0.7 in SrTiO₃). No shift of a surface species from a free molecule was checked against measurements, and such a one also has the error of the face's vacuum level. The lines are for this coverage, and include the field of the species in the other cells. In three PBEsol tests outside metals, a quarter of the coverage moved a line by 0.14 to 0.37 eV, or 14 to 27% of the species' change to the vacuum level. A line also depends on its structure: bonds 0.02 Å shorter moved one molecule's Hf 4f by 0.22 eV.", "substrate": {"about": "Its own lines are of a hole on one atom near the clean slab's middle, which is only 6 Å under its outermost atoms, moved by their initial-state shifts to the mean of that element's atoms there.", "binding_energy_eV": {"Hf 4f7/2": {"r²SCAN": 20.53, "HSE06": 20.5, "PBEsol": 20.19}, "O 1s": {"r²SCAN": 534.35, "HSE06": 534.35, "PBEsol": 534.51}}, "standard_deviation_of_those_atoms'_levels_in_r²SCAN_eV": {"Hf": 0.2, "O": 0.3}, "electronic_permittivity_in_the_slab's_middle_in_r²SCAN": 4.4, "change_of_the_vacuum_level_from_the_clean_face's_in_r²SCAN_eV": -0.05}, "lines": [{"line": "N 1s", "atom": "N1", "which_is": "N in NF3, bonded to 3 F, and to Hf of the surface", "atoms_like_it_with_itself": 1, "bond_lengths_ang": {"F": [1.37, 1.37, 1.38], "surface Hf": [2.74]}, "height_over_the_clean_face's_outermost_heavy_atom_ang": -1.2, "binding_energy_eV": {"r²SCAN": null, "HSE06": null, "PBEsol": null}}, {"line": "F 1s", "atom": "F2", "which_is": "F in NF3, bonded to N", "atoms_like_it_with_itself": 3, "bond_lengths_ang": {"N": [1.37]}, "height_over_the_clean_face's_outermost_heavy_atom_ang": -0.1, "binding_energy_eV": {"r²SCAN": null, "HSE06": null, "PBEsol": null}}, {"line": "Hf 4f7/2", "atom": "Hf3", "which_is": "surface Hf bonded to 6 O, and to N of the species", "atoms_like_it_with_itself": 1, "bond_lengths_ang": {"O": [1.97, 2.06, 2.08, 2.1, 2.2, 2.24], "species N": [2.74]}, "height_over_the_clean_face's_outermost_heavy_atom_ang": -3.3, "binding_energy_eV": {"r²SCAN": 20.8, "HSE06": 20.79, "PBEsol": 20.44}, "shifts": [{"from": "the substrate's own line", "eV": {"r²SCAN": 0.27, "HSE06": 0.3, "PBEsol": 0.25}, "initial-state_part_in_r²SCAN_eV": 0.17, "final-state_part_in_r²SCAN_eV": 0.1}], "in_r²SCAN": {"bader_charge_without_and_with_the_hole_e": [2.6, 2.74], "correction_for_the_hole's_images_already_included_eV": 2.34}}], "agreement_of_the_functionals": {"shifts_whose_sign_they_agree_on": 1, "shifts_whose_sign_they_disagree_on": 0, "their_mean_span": "0.05 eV, or 17% of the shifts' mean size"}, "clean_face's_top_atoms'_binding_energies_in_r²SCAN_eV": ["Hf bonded to 6 O, 3.3 Å deep: 20.79", "Hf bonded to 7 O, 3.3 Å deep: 20.74"], "structure": {"about": "In Å, with z along the outward normal. The atoms with lines are numbered, and the rest of the species and the slab's nearest atoms follow.", "cell_ang": [[11.045, 0.0, 0.0], [-0.301, 10.819, 0.0], [0.0, 0.0, 23.0]], "atoms": ["N1 0.00 0.00 0.00", "F2 0.31 -0.76 1.10", "Hf3 -0.93 -1.49 -2.10", "F 1.17 0.70 -0.21", "F -0.82 0.97 0.52", "O -1.86 -1.98 -3.76", "O 0.01 0.10 -3.02", "O 1.09 -1.93 -1.87", "O -2.33 -1.76 -0.56", "O -2.29 0.25 -2.16", "O -0.61 -3.68 -2.42", "H -2.43 -2.69 -0.29", "H -3.51 1.16 1.25", "O -3.84 1.17 0.35", "O 2.12 1.53 -3.05", "Hf 1.94 -0.56 -3.28", "Hf -1.17 -3.74 -4.51", "H 3.86 2.54 0.35", "Hf -3.93 -0.30 -1.18", "Hf -1.37 1.50 -3.66", "O 3.77 -0.40 -2.20", "O 2.94 3.42 -1.45", "Hf 1.61 -3.85 -2.51", "O 1.11 -1.46 -5.01", "O -4.43 -1.47 -2.74", "O -2.00 0.19 -5.06"]}, "run_times": ["the ground state of a slab in VASP, in PBEsol and then r²SCAN and then HSE06, with its answer to a field (109 atoms): 2,381 s on 16 vCPUs (AMD EPYC).", "a core hole of a slab in VASP, in PBEsol and then r²SCAN and then HSE06, 3 runs (109 atoms): 1,722 to 1,940 s each on 16 vCPUs (AMD EPYC)."]}